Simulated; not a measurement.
{"formula": "ZnIn2TeSe3", "space_group": "P1", "property": "surface energy and band edges", "of": {"face": "(0 0 1)", "terminations": ["half a plane of In, with 2 Se at 1.36 Å beneath it as cut", "half a plane of In, with Te at 1.36 Å beneath it as cut"]}, "method": {"name": "r²SCAN+rVV10 on a slab, with HSE06 for the band edges that are marked so", "program": "dft", "known_error": "In our tests on ten faces, ionisation energies were on average 0.4 eV off in HSE06 and 0.8 in r²SCAN, and up to 1.1 and 1.7 too low (MgO), and seven faces' affinities 0.3 and 0.4 eV off on average, and up to 0.9 and 1.2; the surface energy is untested."}, "notes": ["The band edges are the crystal's own, and leave out the face's states in the gap, which either side may hold.", "The cut leaves half of one plane on each side, and a face that ends in a whole plane can have very different values.", "The cut breaks 4.4 In–Se (2.60 to 2.61 Å) and 1.5 In–Te (2.78 Å) bonds per nm², for the two new faces together.", "The slab's two sides differ, so its energy and stress are their means, and any pair of numbers is in the order of the terminations.", "The slab is bare and stoichiometric. A learned potential (PET-OMat) chose its cut and starting positions, from which r²SCAN+rVV10 relaxed it, with its middle held. A reconstruction may have been missed.", "The values leave out spin–orbit coupling.", "The remaining notes are on the crystal's structure and ground state.", "The gap in r²SCAN+rVV10 is typically 20 to 30% too narrow, by our tests."], "caution": "Some of these results are doubtful; see the notes after them.", "values": {"mean_surface_energy_J_per_m2": 0.73, "ionisation_energy_eV": [5.79, 5.48], "electron_affinity_eV": [4.55, 4.24], "ionisation_energy_hse06_eV": [6.02, 5.69], "electron_affinity_hse06_eV": [4.36, 4.03], "empty_surface_states_below_conduction_bottom_eV": 0.33, "mean_tensile_surface_stress_averaged_over_directions_N_per_m": 0.5, "outer_atoms_move_out_from_slab_middle_A": [{"In": -1.55}, {"In": -1.26}]}, "structure": {"cell": {"a": 5.817, "b": 5.836, "c": 7.105, "alpha": 113.3, "beta": 113.18, "gamma": 90.82}, "sites": [["Zn", "1a", 0, 0, 0], ["In", "1a", 0.2588, 0.7745, 0.5139], ["In", "1a", 0.4881, 0.5154, 0.0026], ["Te", "1a", 0.8619, 0.3536, 0.2822], ["Se", "1a", 0.0892, 0.1414, 0.7466], ["Se", "1a", 0.385, 0.9214, 0.26], ["Se", "1a", 0.6464, 0.6243, 0.7455]], "relaxed_in": "r²SCAN+rVV10", "starting_structure": "a calculated one from the Open Quantum Materials Database", "slab": {"atoms": 56, "thickness_A": 23.5, "surface_cell": {"a": 5.82, "b": 11.67, "gamma": 90.8}}}, "ground_state": {"method": "r²SCAN+rVV10", "program": "dft", "energy_above_hull_meV_per_atom": 9, "magnetic_order": "none"}, "notes_on_the_results": {"notes": ["Relaxing forms new In–Te bonds of 2.88 Å in place of severed ones.", "It moves In atoms by up to 2.2 Å, so the values are of a face that has rearranged, and may no longer end as it was cut.", "Another cut of this face, which the learned potential puts about as low or lower, wasn't calculated to the end or failed a check."]}, "run_times": {"this_property": ["The learned potential PET-OMat, first guess at the structure, which DFT may not use (7 atoms): 10 s on 4 vCPUs (AMD EPYC).", "The learned potential PET-OMat, screening and relaxations of candidate slabs, 6 runs (at most 128 atoms): from 55 s (1 face) to 4.2 min (14 faces) on 16 vCPUs (AMD EPYC), summing to 10 min.", "r²SCAN+rVV10 single point, 34 runs: from 9 s (14 atoms, 40 k-points) to 4.7 min (56 atoms, 50 k-points, cell with vacuum) on 16 vCPUs (AMD EPYC), summing to 41 min.", "r²SCAN+rVV10 single point, 6 runs (7 atoms): from 10 s to 13 s (both of those: 60 k-points) on 4 vCPUs (AMD EPYC), summing to 69 s.", "r²SCAN+rVV10 relaxation in a fixed cell, 2 runs (6 k-points, cell with vacuum): 78 s (42 atoms, 7 steps) and 3.6 min (56 atoms, 17 steps) on 16 vCPUs (AMD EPYC).", "r²SCAN+rVV10 single point with band energies (56 atoms, 15 k-points, bands at 22 k-points, cell with vacuum): 3.2 min on 16 vCPUs (AMD EPYC).", "r²SCAN+rVV10 single point with band energies, 2 runs (7 atoms, bands at 1 k-point): 8 s (45 k-points) and 16 s (100 k-points) on 4 vCPUs (AMD EPYC).", "HSE06 single point with band energies (7 atoms, 100 k-points, bands at 2 k-points): 40 s on 16 vCPUs (AMD EPYC).", "HSE06 single point (42 atoms, 6 k-points, cell with vacuum): 3.3 min on 16 vCPUs (AMD EPYC).", "Together these used 17 vCPU-hours.", "These runs were for 11 cuts of its faces together."]}}